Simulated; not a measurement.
{"formula": "Y2CoNiZn", "space_group": "Imm2", "property": "electric field gradients and quadrupole couplings", "method": {"name": "r²SCAN", "program": "our DFT code", "known_error": "In our tests on 74 crystals, none a known magnet or with a U, 83 quadrupole couplings lay typically 10% from the measured ones, but small ones can be far off, and in four salts with nearly degenerate d orbitals Fe's Mössbauer splittings were mostly 1.6 to 3 times too large."}, "notes": ["The gradients are for atoms at rest. Vzz is the tensor's principal value of largest size. A coupling is the size of eQVzz/h, for the isotope's tabulated quadrupole moment Q (Stone, IAEA, INDC(NDS)-0833, 2021).", "The gradient at Ni is less sure than the known error says. In our repeats of gradients over 0.3 × 10²¹ V/m² that passed our other checks, our DFT code's and VASP's sizes differed by over a quarter at 17 of 48 sites of Ni and 12 of 44 of Ir, against 4% of all others.", "The gradients are those of the magnetic state, whose order, uneven filling of the orbitals or slight distortion can give a site a gradient or an asymmetry that the structure's symmetry forbids. Where it makes a site's atoms differ, the largest is given. An NQR line leaves out the hyperfine field of that order, which would split it.", "The remaining notes are on the crystal's structure and ground state.", "r²SCAN puts the magnetic metals Cr, Fe and Co too low in energy beside many of their compounds, so one that has been made can seem unstable, most of all where that element is among its competing phases."], "caution": "Some of these results are doubtful; see the notes after them.", "structure": {"cell": {"a": 4.237, "b": 8.135, "c": 5.339}, "sites": [["Y", "4d", 0, 0.2917, 0], ["Co", "2a", 0, 0, 0.2939], ["Ni", "2a", 0, 0, 0.7275], ["Zn", "2b", 0, 0.5, 0.5056]], "relaxed_in": "r²SCAN", "starting_structure": "a calculated one from the Open Quantum Materials Database"}, "values": {"sites": {"Y": {"Vzz_1e21_V_per_m2": 4.74, "asymmetry": 0.59}, "Co": {"Vzz_1e21_V_per_m2": -1.46, "asymmetry": 0.8, "Vzz_axis": "along b", "isotope": "59Co", "quadrupole_coupling_size_MHz": 14.9, "highest_NQR_line_MHz": 2.97}, "Ni": {"Vzz_1e21_V_per_m2": 2.67, "asymmetry": 0.19, "isotope": "61Ni", "quadrupole_coupling_size_MHz": 10.5, "highest_NQR_line_MHz": 5.26}, "Zn": {"Vzz_1e21_V_per_m2": 7.08, "asymmetry": 0.73, "isotope": "67Zn", "quadrupole_coupling_size_MHz": 20.9, "highest_NQR_line_MHz": 5.78}}}, "ground_state": {"method": "r²SCAN", "program": "our DFT code", "energy_above_hull_meV_per_atom": 41, "magnetic_order": "antiferromagnetic"}, "notes_on_the_results": {"notes": ["By Löwdin's projections, Co's d orbitals hold 7.93 electrons, and dxy + dx²−y² − (dxz + dyz)/2 − dz² is −0.25, with z along the axis of Vzz. These counts move charge from anions to cations, so they compare only between sites with like neighbours, and to about 0.03 electron. A positive imbalance makes Vzz more positive, but uneven p orbitals, which aren't counted, often outweigh it.", "At Y, Ni and Zn, a coarser mesh of k-points may change the gradient by up to a quarter, or by 0.04 × 10²¹ V/m² where it is small.", "Where the asymmetry is near 1, Vzz's sign and axis say little.", "The remaining notes are on the crystal's structure and ground state.", "Only some starts reach its moments, and DFT often gives such a metal moments that the real one lacks, so this one's may not be real.", "A non-collinear magnetic order, of which none was calculated, is likely to be lower."]}, "run_times": {"this_property": ["Our DFT code, r²SCAN single point with electric field gradients, 2 runs (10 atoms, spin-polarised): 4.0 min (1,024 k-points) and 10 min (2,240 k-points) on 16 vCPUs.", "Our DFT code, r²SCAN single point (10 atoms, 540 k-points, spin-polarised): 2.3 min on 16 vCPUs (AMD EPYC).", "Together these used 4.4 vCPU-hours."]}}